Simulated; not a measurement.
{"formula": "CsKPo4", "space_group": "P4/mmm", "property": "relaxed structure and formation energy", "method": {"name": "r²SCAN+rVV10", "program": "our DFT code", "known_error": "On compounds with a large volume per atom in our tests, it missed measured formation enthalpies by 0.06 eV per atom and volumes by 1.7% on average."}, "notes": ["A learned potential took the relaxation's first steps, and DFT finished it. No distortion of lower symmetry was looked for, except any that an order of spins or orbitals brings, so the crystal may be unstable against one.", "The values with spin–orbit coupling rest on a further run, with no atom moved. All the others leave it out. In our tests on six compounds, our DFT code and VASP differed by 0.01 eV per atom on average in the coupling's effect on the formation energy.", "The hull is built from a list of measured and predicted phases of these elements, in the same method. Most of those were relaxed by a learned potential and then loosely by DFT, which in a few left the potential's cell as it was.", "Without spin–orbit coupling, which lowers free atoms of Tl, Pb, Bi and Po, the cohesive energy is too high.", "The density takes Po's mass number as 209.", "The states at the Fermi level are averaged over about 0.1 eV.", "The formation energy is relative to bcc Cs, bcc K and simple cubic Po.", "Our list of phases has no other structure of this formula, so none was compared.", "Nearly all the compounds of Po from which the hull is built are copies of like elements' compounds, so a missing competing phase is likelier than usual.", "Polonium has no stable isotope, so this crystal is radioactive."], "values": {"formation_energy_eV_per_atom": -0.626, "energy_above_hull_meV_per_atom": 42, "cohesive_energy_eV_per_atom": 2.54, "band_gap_eV": 0.0, "states_at_fermi_level_per_eV_per_atom": 0.32, "unenhanced_sommerfeld_coefficient_mJ_per_K2_per_mol_of_atoms": 0.75, "density_g_per_cm3": 6.32, "volume_Å3_per_atom": 44.15, "magnetic_order": "none", "formation_energy_with_spin_orbit_eV_per_atom": -0.589, "band_gap_with_spin_orbit_eV": 0.0, "states_at_fermi_level_with_spin_orbit_per_eV_per_atom": 0.39, "dimensions_of_bonding": 3, "is_polar": false, "nearest_neighbours_Å": {"Po–Po": 3.31, "K–Po": 3.68, "Cs–Po": 3.96}, "neighbours": {"Cs": "8 Po at 3.96 Å and 4 Cs at 4.69 Å", "K": "8 Po at 3.68 Å and 4 K at 4.69 Å", "Po": "4 Po at 3.31 Å, 2 K at 3.68 Å and 2 Cs at 3.96 Å"}, "lowest_mixture_of_other_formulas": [{"formula": "Cs2Po5", "space_group": "Cmcm", "share_of_atoms": 0.583, "formation_energy_eV_per_atom": -0.605, "structure_is_by_analogy": true}, {"formula": "K2Po3", "space_group": "Pnma", "share_of_atoms": 0.417, "formation_energy_eV_per_atom": -0.755, "structure_is_by_analogy": true}], "energy_above_that_mixture_meV_per_atom": 42}, "structure": {"cell": {"a": 4.685, "c": 12.067}, "sites": [["Cs", "1a", 0, 0, 0], ["K", "1d", 0.5, 0.5, 0.5], ["Po", "4i", 0, 0.5, 0.2649]], "relaxed_in": "r²SCAN+rVV10", "before_relaxation": {"source": "a guess, made by putting other elements into another crystal's structure, with its cell estimated from like compounds, by learned potentials and a fit to DFT's volumes", "space_group": "P4/mmm", "cell": {"a": 4.735, "c": 12.339}, "sites": [["Cs", "1a", 0, 0, 0], ["K", "1d", 0.5, 0.5, 0.5], ["Po", "4i", 0, 0.5, 0.2639]]}}, "notes_on_the_results": {"notes": ["The relaxed crystal is itself among the listed phases, one built by analogy with a form of CsKTe₄.", "No moments survive from a start with parallel spins."]}, "run_times": {"relaxation_and_ground_state": ["The learned potential PET-MAD, first guess at the structure, which DFT may not use (6 atoms): 10 s on 4 vCPUs (AMD EPYC).", "Our DFT code, r²SCAN+rVV10 single point, 3 runs (6 atoms): from 17 s (128 k-points, light settings) to 36 s (32 k-points, spin-polarised) on 4 vCPUs (Intel Xeon), summing to 88 s.", "Our DFT code, r²SCAN+rVV10 relaxation (6 atoms, 128 k-points, 15 steps): 2.2 min on 4 vCPUs (AMD EPYC).", "Our DFT code, r²SCAN+rVV10 relaxation (6 atoms, 324 k-points, 10 steps): 75 s on 16 vCPUs (Intel Xeon).", "Our DFT code, r²SCAN+rVV10 single point with band energies (6 atoms, 196 k-points, bands at 104 k-points): 17 s on 16 vCPUs (Intel Xeon).", "Our DFT code, r²SCAN+rVV10 single point with density of states (6 atoms, 72 k-points, 576-point k-mesh for the density of states): 50 s on 4 vCPUs (Intel Xeon).", "Our DFT code, r²SCAN+rVV10+SOC single point with density of states (6 atoms, 72 k-points, 576-point k-mesh for the density of states): 2.1 min on 16 vCPUs (Intel Xeon).", "Together these used 78 vCPU-minutes."]}}